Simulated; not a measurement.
{"material": "amorphous Mg₀.₈Sc₀.₂O₁.₁ on Si", "family": "amorphous insulators on silicon, germanium and other cubic channels", "design": {"channel": "Si", "host": "Mg", "guest": "Sc", "share": 0.2, "nitrogen": 0}, "what": "one cell of amorphous Mg₀.₈Sc₀.₂O₁.₁", "formula": "Mg48Sc12O66", "method": "Quenched from the melt with the learned potential PET-MAD, which also gave the vibrations, and relaxed with its cell in r²SCAN (our DFT code). The gap with vibrations is from one snapshot, so its difference from the gap at rest is noisy. A gap is at Γ. It passes over one filled level for every 20 anions, and up to as many empty ones that are spread over fewer than ten atoms. The optical permittivity is from r²SCAN in VASP.", "check_against_measurements": {"summary": "This method failed its check, against internal photoemission from one group on 12 channels and photoemission from seven groups on silicon. Between channels, a change in the insulator's conduction edge over the channel's valence edge was 0.68 eV off (root mean square), where 0.5 was allowed and predicting no change gives 0.70. A change of insulator was 0.69 eV off for electrons, against 0.64, and 0.87 for holes, against 0.92. Without silica, both were about twice as far off as predicting no change. Against internal photoemission, the conduction edges of insulators other than silica lay 0.5 eV too low on silicon, on average, and 0.5 eV too high on germanium. Barriers for holes were 0.7 eV too high on average, and Al₂O₃'s and HfO₂'s on silicon 0.9 to 2.3 eV too high. Nine of the alloy channels weren't compared, SiGe among them. The channel's gap, which the barrier for electrons subtracts, is unchecked, as are the density, the permittivity and the bonds.", "properties": {}}, "caveats": ["By our own rule, a cell is partly crystallised if its cations' strongest Bragg peak is over half a perfect crystal's. Glassy ones have 0.15 to 0.4 of it, and some lie between.", "The hybrid's gaps of these glasses can miss those of real films by about 2 eV either way. Silica's is 9.9 eV against a measured 8.9 (Afanas'ev and Stesmans, 2000)."], "quench_ps": 14.1, "partly_crystallised": true, "density_g_cm3": 3.422, "optical_permittivity_zz": 3.235, "gap_ev": {"r2scan": 4.011, "hse06": 5.041, "dielectric_dependent_pbe0": 6.338, "dielectric_dependent_pbe0_with_vibrations": 6.104}, "cations": {"Mg": {"anions_around": 5.688, "median_bond_angstrom": 2.107}, "Sc": {"anions_around": 5.917, "median_bond_angstrom": 2.105}}, "largest_force_left_ev_angstrom": 0.017, "structure_from_learned_potential": {"lattice_angstrom": [[11.09, 0.0, 0.0], [0.0, 11.09, 0.0], [0.0, 0.0, 11.09]], "sites_fractional": [["Sc", 0.046, 0.3439, 0.9096], ["O", 0.4488, 0.4829, 0.2126], ["Mg", 0.5374, 0.4382, 0.8233], ["O", 0.8769, 0.272, 0.9578], ["Mg", 0.7322, 0.7848, 0.2335], ["Mg", 0.4044, 0.635, 0.314], ["Sc", 0.7665, 0.8467, 0.5012], ["Mg", 0.4691, 0.2221, 0.8838], ["Mg", 0.8973, 0.5764, 0.5933], ["O", 0.9499, 0.9759, 0.7287], ["O", 0.7141, 0.001, 0.601], ["O", 0.6367, 0.8078, 0.8141], ["Mg", 0.2142, 0.2133, 0.488], ["Mg", 0.8449, 0.0248, 0.3016], ["O", 0.305, 0.161, 0.8873], ["Mg", 0.7934, 0.893, 0.7799], ["O", 0.5692, 0.7084, 0.2739], ["Sc", 0.6183, 0.536, 0.1755], ["O", 0.125, 0.8394, 0.3114], ["Mg", 0.9383, 0.1819, 0.1049], ["O", 0.4031, 0.3754, 0.7245], ["O", 0.0155, 0.0898, 0.2629], ["O", 0.3279, 0.7478, 0.163], ["Mg", 0.1671, 0.0903, 0.9655], ["O", 0.3602, 0.8044, 0.4328], ["O", 0.9217, 0.408, 0.4807], ["Mg", 0.1918, 0.747, 0.4598], ["O", 0.5957, 0.2722, 0.5523], ["O", 0.7811, 0.1084, 0.1472], ["O", 0.2995, 0.6708, 0.8858], ["O", 0.752, 0.0427, 0.8906], ["Mg", 0.06, 0.5737, 0.8318], ["Mg", 0.2618, 0.8172, 0.0021], ["O", 0.2805, 0.3733, 0.4905], ["O", 0.6997, 0.4586, 0.3354], ["O", 0.0337, 0.6673, 0.5052], ["Mg", 0.3138, 0.526, 0.7678], ["Mg", 0.9387, 0.6791, 0.0702], ["O", 0.2607, 0.6323, 0.6256], ["O", 0.8607, 0.8027, 0.9394], ["O", 0.1785, 0.4304, 0.8244], ["O", 0.0936, 0.7771, 0.051], ["Mg", 0.0847, 0.9952, 0.4176], ["O", 0.8069, 0.1773, 0.406], ["Mg", 0.2905, 0.9027, 0.259], ["Sc", 0.117, 0.0474, 0.6931], ["O", 0.5946, 0.7754, 0.542], ["Sc", 0.0678, 0.4319, 0.1662], ["Mg", 0.7321, 0.3757, 0.5102], ["O", 0.0644, 0.2064, 0.7836], ["Mg", 0.37, 0.5431, 0.0465], ["O", 0.9869, 0.5038, 0.9935], ["Mg", 0.6361, 0.127, 0.4533], ["O", 0.4871, 0.021, 0.4849], ["Mg", 0.4513, 0.386, 0.5537], ["Mg", 0.0228, 0.8624, 0.8896], ["Sc", 0.9689, 0.315, 0.6402], ["Sc", 0.1874, 0.1715, 0.215], ["O", 0.5457, 0.1436, 0.0331], ["O", 0.6926, 0.9349, 0.3427], ["O", 0.5064, 0.6026, 0.7383], ["O", 0.2206, 0.5042, 0.1333], ["O", 0.2707, 0.123, 0.6358], ["Mg", 0.3588, 0.0049, 0.8166], ["Mg", 0.9978, 0.8105, 0.6245], ["O", 0.2372, 0.5944, 0.3603], ["O", 0.6299, 0.2951, 0.8407], ["Mg", 0.7056, 0.2135, 0.9793], ["Mg", 0.6717, 0.6731, 0.6856], ["O", 0.9997, 0.6002, 0.2335], ["O", 0.2166, 0.0059, 0.1216], ["O", 0.1258, 0.3207, 0.3083], ["Mg", 0.7011, 0.7343, 0.9781], ["Mg", 0.5832, 0.9871, 0.9271], ["O", 0.8, 0.6947, 0.3827], ["Mg", 0.9662, 0.2605, 0.3707], ["Mg", 0.2622, 0.2732, 0.759], ["Mg", 0.5527, 0.943, 0.6525], ["O", 0.5213, 0.0687, 0.7761], ["O", 0.5342, 0.6535, 0.0133], ["O", 0.3923, 0.8542, 0.6939], ["O", 0.4589, 0.9577, 0.238], ["Sc", 0.4876, 0.3008, 0.1273], ["O", 0.3467, 0.2495, 0.2337], ["O", 0.8978, 0.3511, 0.2111], ["Mg", 0.2262, 0.7798, 0.7369], ["Mg", 0.6471, 0.6025, 0.4362], ["O", 0.441, 0.3929, 0.9752], ["Mg", 0.6514, 0.187, 0.706], ["Mg", 0.1749, 0.5211, 0.5072], ["O", 0.6547, 0.8824, 0.0818], ["O", 0.2513, 0.0673, 0.3788], ["Sc", 0.4281, 0.6864, 0.5797], ["Mg", 0.7298, 0.2788, 0.2561], ["O", 0.1048, 0.2524, 0.0625], ["O", 0.1557, 0.8992, 0.5735], ["O", 0.9621, 0.4688, 0.726], ["O", 0.6666, 0.3675, 0.1046], ["O", 0.9917, 0.0243, 0.0005], ["O", 0.8315, 0.2152, 0.6778], ["O", 0.0613, 0.7348, 0.7725], ["O", 0.4243, 0.8905, 0.9555], ["Mg", 0.4223, 0.1163, 0.3292], ["Mg", 0.6108, 0.0458, 0.1764], ["Mg", 0.8183, 0.9566, 0.0374], ["O", 0.0426, 0.1607, 0.5272], ["Mg", 0.1723, 0.6645, 0.2032], ["O", 0.1868, 0.9425, 0.8418], ["Sc", 0.4691, 0.7391, 0.8595], ["O", 0.5779, 0.1872, 0.2871], ["O", 0.8281, 0.7572, 0.6493], ["O", 0.7706, 0.6138, 0.1003], ["O", 0.8902, 0.8593, 0.1982], ["O", 0.9236, 0.9284, 0.4592], ["Mg", 0.9668, 0.7488, 0.3482], ["Mg", 0.4901, 0.8115, 0.1175], ["O", 0.7228, 0.5358, 0.5867], ["Sc", 0.0522, 0.9262, 0.1517], ["Mg", 0.8699, 0.5134, 0.3265], ["Mg", 0.8713, 0.0809, 0.5632], ["Mg", 0.3233, 0.9719, 0.5399], ["Mg", 0.292, 0.4155, 0.3017], ["Mg", 0.8276, 0.4303, 0.0487], ["Mg", 0.8965, 0.1289, 0.8337], ["Sc", 0.5257, 0.8715, 0.3838], ["O", 0.4764, 0.5549, 0.4715]]}, "structure_after_r2scan": {"lattice_angstrom": [[11.621, 0.444, 0.074], [0.444, 10.634, 0.421], [0.074, 0.421, 10.881]], "sites_fractional": [["Sc", 0.0293, 0.3486, 0.889], ["O", 0.4513, 0.4848, 0.2176], ["Mg", 0.5374, 0.4441, 0.8214], ["O", 0.87, 0.2841, 0.9488], ["Mg", 0.7391, 0.7798, 0.2357], ["Mg", 0.4055, 0.6306, 0.3275], ["Sc", 0.7671, 0.8402, 0.503], ["Mg", 0.4587, 0.2303, 0.8715], ["Mg", 0.8892, 0.5717, 0.572], ["O", 0.9471, 0.9748, 0.724], ["O", 0.7139, 0.9967, 0.6042], ["O", 0.6411, 0.8128, 0.8154], ["Mg", 0.1998, 0.2101, 0.4722], ["Mg", 0.8446, 0.0212, 0.3003], ["O", 0.3002, 0.1728, 0.8752], ["Mg", 0.7938, 0.8935, 0.777], ["O", 0.5753, 0.707, 0.2832], ["Sc", 0.6145, 0.5406, 0.1788], ["O", 0.127, 0.8334, 0.3135], ["Mg", 0.9354, 0.1883, 0.102], ["O", 0.4063, 0.3769, 0.7319], ["O", 0.0119, 0.0903, 0.259], ["O", 0.3346, 0.7433, 0.1657], ["Mg", 0.1635, 0.103, 0.9479], ["O", 0.3653, 0.8019, 0.4322], ["O", 0.9164, 0.4048, 0.4689], ["Mg", 0.2003, 0.7422, 0.4704], ["O", 0.5977, 0.2649, 0.5531], ["O", 0.7784, 0.116, 0.1429], ["O", 0.3159, 0.676, 0.9006], ["O", 0.7472, 0.0516, 0.8806], ["Mg", 0.0411, 0.5777, 0.8091], ["Mg", 0.263, 0.8356, 0.0043], ["O", 0.2773, 0.3541, 0.5159], ["O", 0.7006, 0.4534, 0.3365], ["O", 0.0446, 0.656, 0.5185], ["Mg", 0.3103, 0.5038, 0.8252], ["Mg", 0.9428, 0.6855, 0.0735], ["O", 0.2732, 0.6364, 0.6344], ["O", 0.8631, 0.8045, 0.9409], ["O", 0.166, 0.4325, 0.7988], ["O", 0.098, 0.7785, 0.0554], ["Mg", 0.0812, 0.9896, 0.4153], ["O", 0.8034, 0.174, 0.4026], ["Mg", 0.2942, 0.9008, 0.2625], ["Sc", 0.1122, 0.0405, 0.6867], ["O", 0.6017, 0.7714, 0.5453], ["Sc", 0.069, 0.4358, 0.1532], ["Mg", 0.7367, 0.3567, 0.5197], ["O", 0.0535, 0.198, 0.7817], ["Mg", 0.3661, 0.5689, 0.0644], ["O", 0.9825, 0.5125, 0.9855], ["Mg", 0.6325, 0.1224, 0.4534], ["O", 0.4838, 0.021, 0.4844], ["Mg", 0.4547, 0.3753, 0.5585], ["Mg", 0.0229, 0.8662, 0.892], ["Sc", 0.9631, 0.3091, 0.6289], ["Sc", 0.1937, 0.1703, 0.2026], ["O", 0.544, 0.1524, 0.0317], ["O", 0.6902, 0.9361, 0.3418], ["O", 0.5267, 0.6114, 0.7477], ["O", 0.2186, 0.5056, 0.1367], ["O", 0.2617, 0.1116, 0.6322], ["Mg", 0.3565, 0.0157, 0.803], ["Mg", 0.9986, 0.8052, 0.6243], ["O", 0.245, 0.5875, 0.3723], ["O", 0.6243, 0.2933, 0.8353], ["Mg", 0.703, 0.2242, 0.9803], ["Mg", 0.6812, 0.6638, 0.6929], ["O", 0.0041, 0.5972, 0.2362], ["O", 0.2109, 0.0016, 0.1126], ["O", 0.1272, 0.3116, 0.3099], ["Mg", 0.7064, 0.7405, 0.9829], ["Mg", 0.5821, 0.9958, 0.9277], ["O", 0.8111, 0.6838, 0.3935], ["Mg", 0.9632, 0.2556, 0.361], ["Mg", 0.2665, 0.2803, 0.7217], ["Mg", 0.5538, 0.9404, 0.6548], ["O", 0.5161, 0.0732, 0.7704], ["O", 0.5498, 0.6621, 0.0252], ["O", 0.3957, 0.8551, 0.6956], ["O", 0.4574, 0.9616, 0.235], ["Sc", 0.4857, 0.3097, 0.1248], ["O", 0.3418, 0.2529, 0.2216], ["O", 0.8995, 0.3533, 0.2027], ["Mg", 0.2322, 0.7755, 0.7477], ["Mg", 0.6457, 0.594, 0.4434], ["O", 0.4266, 0.4196, 0.9686], ["Mg", 0.656, 0.1743, 0.7137], ["Mg", 0.1893, 0.5177, 0.538], ["O", 0.6579, 0.8878, 0.0838], ["O", 0.2495, 0.0598, 0.3705], ["Sc", 0.434, 0.6779, 0.5949], ["Mg", 0.7255, 0.2797, 0.2559], ["O", 0.0976, 0.2573, 0.0532], ["O", 0.1566, 0.8942, 0.5715], ["O", 0.953, 0.4601, 0.7245], ["O", 0.6649, 0.3774, 0.0957], ["O", 0.9825, 0.0303, 0.9936], ["O", 0.826, 0.2209, 0.6643], ["O", 0.073, 0.7427, 0.7781], ["O", 0.4267, 0.9004, 0.9563], ["Mg", 0.4225, 0.1182, 0.3276], ["Mg", 0.6139, 0.0475, 0.1792], ["Mg", 0.8176, 0.9609, 0.0368], ["O", 0.0383, 0.1523, 0.5214], ["Mg", 0.1728, 0.6672, 0.2119], ["O", 0.1894, 0.9437, 0.8452], ["Sc", 0.4765, 0.7462, 0.865], ["O", 0.5725, 0.1935, 0.2836], ["O", 0.8345, 0.7441, 0.6565], ["O", 0.7776, 0.6171, 0.1205], ["O", 0.8927, 0.8597, 0.1996], ["O", 0.9227, 0.9182, 0.4605], ["Mg", 0.9738, 0.7387, 0.3561], ["Mg", 0.4927, 0.8189, 0.1202], ["O", 0.7265, 0.5232, 0.5932], ["Sc", 0.0513, 0.9287, 0.1512], ["Mg", 0.8605, 0.5127, 0.3086], ["Mg", 0.8674, 0.0743, 0.5631], ["Mg", 0.3238, 0.9638, 0.5376], ["Mg", 0.282, 0.4172, 0.2995], ["Mg", 0.8265, 0.4393, 0.0465], ["Mg", 0.8928, 0.1305, 0.834], ["Sc", 0.5283, 0.8664, 0.3861], ["O", 0.4827, 0.5481, 0.482]]}, "run_times": ["r²SCAN and HSE06 on the channel's crystal in our DFT code (8 atoms): 26 s on 16 vCPUs (Intel Xeon).", "melt, quench and vibrations of the glass with PET-MAD, 6 runs (126 atoms): 2,825 to 3,053 s each on 4 vCPUs (AMD EPYC).", "r²SCAN relaxation of the glass in our DFT code, 6 runs (126 atoms): 140 to 353 s each on 16 vCPUs (AMD EPYC, Intel Xeon).", "levels of the glass in our DFT code, once with HSE06 and twice with dielectric-dependent PBE0, 6 runs (126 atoms): 405 to 973 s each on 16 vCPUs (AMD EPYC, Intel Xeon).", "melt and quench of the insulator on the channel with PET-MAD, 10 runs (251 atoms): 584 to 1,481 s each on 16 vCPUs (AMD EPYC, Intel Xeon).", "r²SCAN relaxation of the stack in our DFT code, 10 runs (251 atoms): 152 to 411 s each on 16 vCPUs (AMD EPYC, Intel Xeon)."]}